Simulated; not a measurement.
{"title": "The resistivity that dilute Ge adds to CoSi", "method": "Plane-wave PAW DFT in our DFT code, at 570 eV with a Fermi–Dirac smearing of 0.1 eV. In a small cell of 64 sites, r²SCAN relaxed each defect from one or more shaken starts with no symmetry, and the lowest end was searched for lower electronic and magnetic states in each functional but LAK, which is run without spin, and only where r²SCAN finds no moment. A moment that gains under 0.01 eV is dropped. That form, and up to two within 0.2 eV of it, were then relaxed with their symmetry held in a large cell of 216 sites at the crystal's own lattice, which chose between them. The resistivity is that of a lone defect in the infinite metal, to all orders in the large cell's self-consistent potential (on 5×5×5 k-points), and is averaged over its equivalent sites and orientations. One at.% is one defect for each 100 of the crystal's atoms. The final runs, which give the resistivities, moments and energies (but for those of the next lowest ends), have a smearing of 0.03 eV instead, unless a doubt says otherwise. They start from the structures and moments that were found with 0.1 eV, and have no spin where there were no moments. PBEsol, RPBE and LAK take the same structure, scaled to their own volume of the crystal. It's the cold, dilute limit, with no phonons, clusters or Kondo effect, and with no spin–orbit coupling unless that is named.", "our tests": "In our r²SCAN tests on about ten symmetric defects in six good metals, a denser mesh or a smearing of 0.04 eV changed the resistivity by at most 2%, and a cell of half the size by at most 4% (or 5% for one very weak scatterer). On 28 impurities' places, about twice as many fresh starts of the same kinds found nothing lower by more than about 0.01 eV, but other kinds of start often did. The functionals' spread is no bound on the error. In the cases that have a smearing of 0.03 eV and a denser mesh, one or three fewer divisions changed about 1,000 resistivities with no moment by a median 0.1%, and none by over 10%. Of those with a moment, they changed 2 of 164 in compounds by over 10%, and 8 of 57 in elements. In nonmagnetic hosts they changed the cells' moments by a median 6%, and about one in six by over 20%. The lab check had a smearing of 0.1 eV. Where H, B, C, N, O, F, P, S, Cl or Ar stands for a host atom, it was also searched from farther off that site. That found a lower form or pair at about one site in five, as their records say. Other guests had that search only in a few roomy hosts. About 600 of the searched sites also had a wider search in VASP, which led to a still lower form or pair at about 4% of them, so some of the rest probably have one too.", "lab check": "This method passed its lab check on elemental metals. The main method differed from the measured residual resistivities of 67 solutes and vacancies, in 12 elemental metals, by 30% on average, where our limit for passing is 35%. The 6 vacancies were off by a factor of 1.6 on average (5 too high), and the 12 solutes in cobalt by a factor of 1.6 on average (11 too low). The worst was a magnetic solute, too low by a factor of 4.9 in r²SCAN, but within a quarter in three other functionals. The main method differed from 6 less certain values, among them Ru's only two, by a factor of 2.3 on average. We found no measurement for Rh, Ir or a compound.", "host": {"formula": "CoSi", "structure": "B20", "space group": "P2_13 (198)", "a, b and c in r²SCAN, Å": [4.383, 4.383, 4.383]}, "defects": [{"defect": "Ge on the Co site", "the added resistivity in the dilute limit, in µΩ·cm per at.%, as a mean over directions": {"r²SCAN": 2850.0, "PBEsol": 2210.0, "RPBE": 2150.0, "LAK": 3710.0}, "the methods' range, as % of their mean": 57, "that resistivity from the small cell, in r²SCAN": {"relaxed": 4120.0, "with the host's atoms left on their sites": 3960.0}, "the relaxed defect, in r²SCAN": {"nearest atoms' distances from it, Å (and those of their sites in the perfect crystal)": ["1 Si at 2.48 (2.37)", "3 Si at 2.52 (2.34)", "3 Co at 2.54 (2.67)", "3 Si at 2.57 (2.34)", "3 Co at 2.65 (2.74)"], "largest move of a host atom, Å": 0.23, "distance from the site's middle, Å": 0.08, "swelling of the crystal at a fixed number of sites, Å³, from the stress": 8.3, "Bader charge, e": 0.02, "host atoms' median Bader charges, e": {"Co": -0.53, "Si": 0.52}}, "search": {"starts": 1}, "doubts": ["Some of these results are doubtful; see the notes after them."], "notes_on_the_results": {"doubts": ["Defects add very much in this crystal, as they do in semimetals. The value is only the slope at vanishing concentration, with the pure, cold crystal's Fermi level. A whole at.% would shift and blur the bands, and may add far less, as it may at room temperature.", "The small cell's value is 45% higher, so the large one's may not have converged.", "Its r²SCAN energy of formation is about 0.6 eV lower than in the small cell, and so may not have converged.", "In r²SCAN, PBEsol, RPBE and LAK the program warns that the defect's disturbance fills the supercell."]}}, {"defect": "Ge on the Si site", "the added resistivity in the dilute limit, in µΩ·cm per at.%, as a mean over directions": {"r²SCAN": 4.24, "PBEsol": 2.77, "RPBE": 3.03, "LAK": 7.02}, "the methods' range, as % of their mean": 100, "that resistivity from the small cell, in r²SCAN": {"relaxed": 4.0, "with the host's atoms left on their sites": 0.267}, "the relaxed defect, in r²SCAN": {"nearest atoms' distances from it, Å (and those of their sites in the perfect crystal)": ["1 Co at 2.33 (2.30)", "3 Co at 2.35 (2.31)", "3 Co at 2.44 (2.40)", "3 Si at 2.73 (2.71)", "3 Si at 2.74 (2.72)"], "largest move of a host atom, Å": 0.04, "swelling of the crystal at a fixed number of sites, Å³, from the stress": 2.9, "Bader charge, e": 0.18, "host atoms' median Bader charges, e": {"Co": -0.52, "Si": 0.52}}, "search": {"starts": 1}, "doubts": ["Some of these results are doubtful; see the notes after them."], "notes_on_the_results": {"doubts": ["Defects add very much in this crystal, as they do in semimetals. The value is only the slope at vanishing concentration, with the pure, cold crystal's Fermi level. A whole at.% would shift and blur the bands, and may add far less, as it may at room temperature.", "In LAK the program warns that the defect's disturbance fills the supercell."]}}], "where it sits": {"about": "Each place's energy over the lowest one's, in eV, with any host atom that it replaces returned to the crystal. Vibrations are left out, and this doesn't say how much dissolves. The energies depend on the host's chemical potentials, and are given at the two outer bounds, where one of its own point defects costs nothing. A compound that forms a second phase first can stop an eV or more short of either. A functional is left out if those defects lack it, or if in it they would form by themselves. A place that is lowest at both bounds is lowest at any composition, and otherwise these don't settle it.", "at the bound that is rich in Co": {"on the Co site": {"r²SCAN": 4.81, "PBEsol": 5.2, "RPBE": 4.65}, "on the Si site": {"r²SCAN": 0.0, "PBEsol": 0.0, "RPBE": 0.0}}, "at the bound that is rich in Si": {"on the Co site": {"r²SCAN": 1.56, "PBEsol": 1.19, "RPBE": 1.28}, "on the Si site": {"r²SCAN": 0.0, "PBEsol": 0.0, "RPBE": 0.0}}, "halfway between those": {"on the Co site": {"r²SCAN": 3.19, "PBEsol": 3.2, "RPBE": 2.96}, "on the Si site": {"r²SCAN": 0.0, "PBEsol": 0.0, "RPBE": 0.0}}}, "series": ["The resistivity of Ge in place of an atom in conductors for wiring (those whose own defects typically add over 60 µΩ·cm per at.%)", "The resistivity of foreign atoms on the Co site of CoSi", "The resistivity of foreign atoms on the Si site of CoSi"], "structures, in r²SCAN": {"crystal": {"primitive vectors, Å": [[4.3829, 0.0, 0.0], [0.0, 4.3829, 0.0], [0.0, 0.0, 4.3829]], "atoms, Å": ["Co 0.6382 0.6382 0.6382", "Co 1.5533 3.7447 2.8296", "Co 3.7447 2.8296 1.5533", "Co 2.8296 1.5533 3.7447", "Si 3.6974 3.6974 3.6974", "Si 2.877 0.6855 1.5059", "Si 0.6855 1.5059 2.877", "Si 1.5059 2.877 0.6855"], "supercell, in primitive vectors": [[3, 0, 0], [0, 3, 0], [0, 0, 3]]}, "Ge on the Co site": {"place in the crystal, Å": [0.638, 0.638, 0.638], "nearest atoms, from there": ["Ge 0.045 0.045 0.045", "Si -1.387 -1.387 -1.387", "Si 0.06 0.909 -2.317", "Si 0.909 -2.317 0.06", "Si -2.317 0.06 0.909", "Co 2.097 0.899 -1.19", "Co 0.899 -1.19 2.097", "Co -1.19 2.097 0.899", "Co 0.875 -1.26 -2.111", "Co -2.111 0.875 -1.26", "Co -1.26 -2.111 0.875", "Si 2.445 0.045 0.971", "Si 0.045 0.971 2.445", "Si 0.971 2.445 0.045", "Si 3.062 -1.333 -1.316", "Si -1.316 3.062 -1.333", "Si -1.333 -1.316 3.062", "Co 0.911 3.108 -2.196", "Co 3.108 -2.196 0.911", "Co -2.196 0.911 3.108", "Co 0.908 3.124 2.224", "Co 3.124 2.224 0.908", "Co 2.224 0.908 3.124", "Si 0.038 -3.539 -2.15", "Si -2.15 0.038 -3.539", "Si -3.539 -2.15 0.038"]}, "Ge on the Si site": {"place in the crystal, Å": [3.697, 3.697, 3.697], "nearest atoms, from there": ["Ge -0.004 -0.004 -0.004", "Co 1.34 1.34 1.34", "Co -2.178 0.048 -0.885", "Co 0.048 -0.885 -2.178", "Co -0.885 -2.178 0.048", "Co 0.05 -0.879 2.268", "Co -0.879 2.268 0.05", "Co 2.268 0.05 -0.879", "Si -2.209 -0.835 1.378", "Si -0.835 1.378 -2.209", "Si 1.378 -2.209 -0.835", "Si -0.822 1.388 2.208", "Si 2.208 -0.822 1.388", "Si 1.388 2.208 -0.822", "Co -3.057 1.321 1.325", "Co 1.325 -3.057 1.321", "Co 1.321 1.325 -3.057", "Si -0.821 -3.015 2.194", "Si -3.015 2.194 -0.821", "Si 2.194 -0.821 -3.015", "Si -0.823 -3.02 -2.197", "Si -3.02 -2.197 -0.823", "Si -2.197 -0.823 -3.02", "Co -2.144 0.046 3.516", "Co 0.046 3.516 -2.144", "Co 3.516 -2.144 0.046"]}}, "run_times": ["r²SCAN relaxation of the perfect crystal in our DFT code (8 atoms): 13 s on 8 vCPUs (AMD EPYC).", "r²SCAN relaxations from several starts, without symmetry, in our DFT code, 2 runs (64 atoms): 541 to 564 s each on 16 vCPUs (AMD EPYC, Intel Xeon).", "r²SCAN search for lower electronic states in our DFT code, 2 runs (64 atoms): 323 to 328 s each on 16 vCPUs (AMD EPYC).", "PBEsol stresses of the perfect crystal, for its volume, in our DFT code (8 atoms): 18 s on 8 vCPUs (AMD EPYC).", "PBEsol search for lower electronic states in our DFT code, 2 runs (64 atoms): 163 to 195 s each on 16 vCPUs (AMD EPYC).", "RPBE stresses of the perfect crystal, for its volume, in our DFT code (8 atoms): 19 s on 8 vCPUs (AMD EPYC).", "RPBE search for lower electronic states in our DFT code, 2 runs (64 atoms): 155 to 223 s each on 16 vCPUs (AMD EPYC).", "r²SCAN relaxation in our DFT code, 2 runs (216 atoms): 220 to 296 s each on 16 vCPUs (AMD EPYC).", "r²SCAN residual resistivity in our DFT code, 8 runs (64 to 216 atoms): 17 to 65 s each on one H100.", "r²SCAN single point on the perfect supercell in our DFT code, 2 runs (64 to 216 atoms): 18 to 170 s each on 16 vCPUs (Intel Xeon).", "r²SCAN single point on the perfect supercell in our DFT code (216 atoms): 10 s on one H100.", "PBEsol residual resistivity in our DFT code, 4 runs (216 atoms): 25 to 63 s each on one H100.", "PBEsol single point on the perfect supercell in our DFT code (216 atoms): 205 s on 16 vCPUs (Intel Xeon).", "PBEsol single point on the perfect supercell in our DFT code (216 atoms): 46 s on one H100.", "RPBE residual resistivity in our DFT code, 4 runs (216 atoms): 24 to 68 s each on one H100.", "RPBE single point on the perfect supercell in our DFT code (216 atoms): 93 s on 16 vCPUs (Intel Xeon).", "RPBE single point on the perfect supercell in our DFT code (216 atoms): 13 s on one H100.", "LAK stresses of the perfect crystal, for its volume, in our DFT code (8 atoms): 24 s on 8 vCPUs (AMD EPYC).", "LAK residual resistivity in our DFT code, 4 runs (216 atoms): 62 to 82 s each on one H100.", "r²SCAN stresses of the perfect crystal, for its volume, in our DFT code (8 atoms): 35 s on 8 vCPUs (AMD EPYC)."]}